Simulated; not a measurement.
{"material": "amorphous Sr₀.₆Ca₀.₄O₁ on GaN", "family": "amorphous insulators on GaN and silicon carbide", "design": {"channel": "GaN", "host": "Sr", "guest": "Ca", "share": 0.4, "nitrogen": 0}, "what": "one cell of amorphous Sr₀.₆Ca₀.₄O₁", "formula": "Ca21Sr31O52", "method": "Quenched from the melt with the learned potential PET-MAD, which also gave the vibrations, and relaxed with its cell in r²SCAN (our DFT code). The gap with vibrations is from one snapshot, so its difference from the gap at rest is noisy. A gap is at Γ. It passes over one filled level for every 20 anions, and up to as many empty ones that are spread over fewer than ten atoms. The optical permittivity is from r²SCAN in VASP.", "check_against_measurements": {"summary": "Barriers for holes were compared with 18 photoemission values from three groups, mostly of simple oxides on GaN. A change of insulator within one group's values was 0.63 eV off, against 1.03 eV for predicting no change, but among the metal oxides alone it was hardly better than predicting no change. Barriers for electrons failed the same check (1.6 eV off, no better than no change), and oxynitrides, the interface's own dipole and the other properties are unchecked.", "properties": {"barrier for holes": {"bar": "missed, with an error in a change of 0.63 eV, where 0.5 was allowed and predicting no change gives 1.03", "least_change_taken_as_resolved": "0.65 eV"}}, "failed": {"barrier for electrons": "an error in a change of 1.63 eV, against a bar of 0.50 and 1.60 for predicting no change"}}, "known_limit": "Against 12 measured cases on GaN and SiC, ten of this method's conduction edges were within about 0.8 eV, as often high as low. MgO's was about 3 eV too low, and that of an oxide of Al and Ti 1.5 eV too high. So a change in the barrier for electrons between insulators was no better than predicting none.", "caveats": ["By our own rule, a cell is partly crystallised if its cations' strongest Bragg peak is over half a perfect crystal's. Glassy ones have 0.15 to 0.4 of it, and some lie between.", "The hybrid's gaps of these glasses can miss those of real films by about 2 eV either way. Silica's is 9.9 eV against a measured 8.9 (Afanas'ev and Stesmans, 2000), and MgO's barriers on GaN are 2.3 eV for holes and 0.1 for electrons, against a measured 1.2 and 2.8 (Supardan and colleagues, 2019)."], "quench_ps": 13.8, "partly_crystallised": false, "gap_ev": {"r2scan": 2.361, "hse06": 3.28, "dielectric_dependent_pbe0": 4.441, "dielectric_dependent_pbe0_with_vibrations": 4.155}, "cations": {"Ca": {"anions_around": 4.81, "median_bond_angstrom": 2.324}, "Sr": {"anions_around": 5.161, "median_bond_angstrom": 2.497}}, "largest_force_left_ev_angstrom": 0.049, "structure_from_learned_potential": {"lattice_angstrom": [[12.531, 0.0, 0.0], [0.0, 12.531, 0.0], [0.0, 0.0, 12.531]], "sites_fractional": [["O", 0.1746, 0.073, 0.5404], ["O", 0.2125, 0.1394, 0.2977], ["Ca", 0.1883, 0.2488, 0.4421], ["Sr", 0.8732, 0.2433, 0.2473], ["Ca", 0.6773, 0.939, 0.9664], ["Sr", 0.5788, 0.3642, 0.437], ["O", 0.9167, 0.5226, 0.4298], ["O", 0.6619, 0.9485, 0.504], ["Sr", 0.8251, 0.4539, 0.0599], ["Sr", 0.9239, 0.4645, 0.8058], ["O", 0.3275, 0.8639, 0.4995], ["Sr", 0.8786, 0.762, 0.8566], ["Sr", 0.9831, 0.617, 0.5861], ["Sr", 0.6093, 0.0089, 0.7129], ["O", 0.1555, 0.8985, 0.2928], ["Ca", 0.1267, 0.2615, 0.1942], ["Ca", 0.0913, 0.4784, 0.0088], ["O", 0.6039, 0.7686, 0.3154], ["Sr", 0.179, 0.0232, 0.1255], ["O", 0.2137, 0.3948, 0.2962], ["Ca", 0.7169, 0.5208, 0.5972], ["Sr", 0.3988, 0.869, 0.8938], ["Ca", 0.1229, 0.1829, 0.673], ["Ca", 0.7845, 0.0858, 0.4776], ["O", 0.8322, 0.0614, 0.2945], ["Sr", 0.3322, 0.9826, 0.668], ["O", 0.8027, 0.3417, 0.8954], ["O", 0.7387, 0.8822, 0.7926], ["Sr", 0.5117, 0.8101, 0.5079], ["O", 0.8143, 0.0862, 0.9697], ["O", 0.2864, 0.04, 0.8605], ["Sr", 0.0915, 0.8968, 0.5814], ["O", 0.5113, 0.2214, 0.1296], ["Ca", 0.6351, 0.1288, 0.2286], ["Sr", 0.6197, 0.7319, 0.7932], ["O", 0.9823, 0.8722, 0.7379], ["Sr", 0.429, 0.2733, 0.649], ["Ca", 0.5337, 0.0884, 0.4604], ["O", 0.9548, 0.5925, 0.9568], ["O", 0.2678, 0.2683, 0.743], ["O", 0.4478, 0.0518, 0.3122], ["Ca", 0.9496, 0.3606, 0.5084], ["Ca", 0.7764, 0.5968, 0.3304], ["O", 0.2489, 0.2063, 0.0712], ["Ca", 0.8592, 0.9986, 0.1159], ["O", 0.9331, 0.9103, 0.4678], ["O", 0.3488, 0.9302, 0.0744], ["Ca", 0.2811, 0.0017, 0.3901], ["O", 0.9946, 0.3877, 0.135], ["Sr", 0.0262, 0.0543, 0.3484], ["O", 0.1258, 0.6561, 0.2446], ["O", 0.8681, 0.7418, 0.2664], ["Sr", 0.2714, 0.695, 0.6214], ["Sr", 0.9726, 0.7288, 0.1026], ["Sr", 0.0485, 0.4919, 0.2977], ["O", 0.6472, 0.5452, 0.4385], ["O", 0.3859, 0.2862, 0.4575], ["Sr", 0.14, 0.693, 0.8683], ["Sr", 0.4133, 0.1049, 0.005], ["Sr", 0.4823, 0.8876, 0.2064], ["O", 0.3757, 0.7055, 0.2359], ["O", 0.2227, 0.5989, 0.0131], ["O", 0.4946, 0.8363, 0.7025], ["Sr", 0.7336, 0.283, 0.7147], ["Ca", 0.2067, 0.2048, 0.8946], ["O", 0.373, 0.6194, 0.4695], ["Sr", 0.8806, 0.0309, 0.7972], ["Sr", 0.6741, 0.2095, 0.9775], ["O", 0.6629, 0.9631, 0.1543], ["O", 0.4559, 0.4508, 0.2798], ["Ca", 0.0229, 0.778, 0.353], ["O", 0.0783, 0.3631, 0.8762], ["Ca", 0.5103, 0.6191, 0.3359], ["Ca", 0.336, 0.4498, 0.4138], ["O", 0.5959, 0.3806, 0.6304], ["Ca", 0.1731, 0.4159, 0.7299], ["O", 0.8491, 0.4095, 0.6432], ["Ca", 0.3745, 0.2189, 0.2553], ["O", 0.7971, 0.6641, 0.686], ["O", 0.8291, 0.8323, 0.0287], ["O", 0.2375, 0.8245, 0.7639], ["Sr", 0.3012, 0.5371, 0.177], ["O", 0.0053, 0.1222, 0.142], ["O", 0.0966, 0.8447, 0.9992], ["Sr", 0.958, 0.2228, 0.9713], ["O", 0.7847, 0.1097, 0.6547], ["O", 0.0102, 0.2528, 0.3777], ["O", 0.0537, 0.116, 0.8311], ["O", 0.57, 0.788, 0.9644], ["Sr", 0.7534, 0.8852, 0.3322], ["O", 0.1159, 0.7229, 0.4998], ["O", 0.6636, 0.196, 0.4003], ["Ca", 0.1302, 0.9471, 0.8542], ["O", 0.7314, 0.2943, 0.1393], ["O", 0.5671, 0.0677, 0.8946], ["Ca", 0.2602, 0.7354, 0.3761], ["O", 0.107, 0.339, 0.5837], ["Sr", 0.6817, 0.7391, 0.1207], ["O", 0.7043, 0.5527, 0.166], ["Sr", 0.2344, 0.7751, 0.1223], ["O", 0.4712, 0.0969, 0.6205], ["Sr", 0.8119, 0.8512, 0.6112], ["Sr", 0.5763, 0.4041, 0.146], ["O", 0.1175, 0.5823, 0.7155]]}, "structure_after_r2scan": {"lattice_angstrom": [[12.552, -0.143, 0.108], [-0.143, 12.448, -0.101], [0.108, -0.101, 12.621]], "sites_fractional": [["O", 0.1744, 0.0766, 0.5411], ["O", 0.2126, 0.1393, 0.2974], ["Ca", 0.1817, 0.2479, 0.4425], ["Sr", 0.8774, 0.2432, 0.2476], ["Ca", 0.6777, 0.9356, 0.9641], ["Sr", 0.5774, 0.3666, 0.436], ["O", 0.9074, 0.5183, 0.4295], ["O", 0.662, 0.9508, 0.5039], ["Sr", 0.8301, 0.4501, 0.0604], ["Sr", 0.9312, 0.4613, 0.8071], ["O", 0.3203, 0.8661, 0.5036], ["Sr", 0.878, 0.7621, 0.8496], ["Sr", 0.9788, 0.6138, 0.5878], ["Sr", 0.6105, 0.0113, 0.7133], ["O", 0.1559, 0.8957, 0.2947], ["Ca", 0.1326, 0.26, 0.1932], ["Ca", 0.0949, 0.4773, 0.0111], ["O", 0.6006, 0.77, 0.3111], ["Sr", 0.1799, 0.0204, 0.1241], ["O", 0.2102, 0.396, 0.3024], ["Ca", 0.721, 0.524, 0.5897], ["Sr", 0.4007, 0.8711, 0.8931], ["Ca", 0.1195, 0.1853, 0.6734], ["Ca", 0.7862, 0.0924, 0.4764], ["O", 0.8287, 0.0614, 0.2927], ["Sr", 0.3318, 0.9866, 0.6711], ["O", 0.803, 0.3392, 0.8961], ["O", 0.7393, 0.8843, 0.7906], ["Sr", 0.5054, 0.8124, 0.508], ["O", 0.8181, 0.0831, 0.9701], ["O", 0.2893, 0.0418, 0.8628], ["Sr", 0.0889, 0.8992, 0.5753], ["O", 0.5138, 0.2168, 0.1364], ["Ca", 0.6396, 0.1272, 0.2302], ["Sr", 0.617, 0.7324, 0.7855], ["O", 0.9837, 0.8766, 0.7354], ["Sr", 0.4277, 0.2765, 0.6433], ["Ca", 0.5369, 0.0865, 0.4631], ["O", 0.9608, 0.5906, 0.957], ["O", 0.2672, 0.2716, 0.7386], ["O", 0.4475, 0.0487, 0.3187], ["Ca", 0.9465, 0.3581, 0.5116], ["Ca", 0.7752, 0.5966, 0.3259], ["O", 0.2482, 0.2077, 0.0668], ["Ca", 0.8574, 0.9954, 0.1147], ["O", 0.9319, 0.9101, 0.464], ["O", 0.3507, 0.9297, 0.076], ["Ca", 0.2778, 0.0031, 0.3923], ["O", 0.9986, 0.3849, 0.1368], ["Sr", 0.0226, 0.0507, 0.3436], ["O", 0.1231, 0.6542, 0.2431], ["O", 0.867, 0.7433, 0.2638], ["Sr", 0.2636, 0.6998, 0.6204], ["Sr", 0.9693, 0.7303, 0.099], ["Sr", 0.047, 0.4912, 0.3003], ["O", 0.6444, 0.5498, 0.4352], ["O", 0.3857, 0.2873, 0.4545], ["Sr", 0.1433, 0.6901, 0.8739], ["Sr", 0.4133, 0.1057, 0.0091], ["Sr", 0.4819, 0.8879, 0.2072], ["O", 0.3733, 0.7038, 0.2378], ["O", 0.2296, 0.5966, 0.0136], ["O", 0.4945, 0.8404, 0.7003], ["Sr", 0.7302, 0.2887, 0.7147], ["Ca", 0.2119, 0.2056, 0.8921], ["O", 0.3708, 0.6237, 0.4701], ["Sr", 0.8819, 0.0345, 0.7949], ["Sr", 0.6795, 0.204, 0.9806], ["O", 0.6641, 0.9603, 0.1514], ["O", 0.4537, 0.4495, 0.2811], ["Ca", 0.0207, 0.7755, 0.3513], ["O", 0.0812, 0.3635, 0.8761], ["Ca", 0.5077, 0.6205, 0.3364], ["Ca", 0.3332, 0.4509, 0.4163], ["O", 0.5966, 0.3859, 0.6276], ["Ca", 0.1743, 0.4183, 0.7293], ["O", 0.8497, 0.4165, 0.6454], ["Ca", 0.3805, 0.2162, 0.2678], ["O", 0.7959, 0.6698, 0.6805], ["O", 0.8278, 0.8285, 0.0242], ["O", 0.241, 0.8231, 0.7697], ["Sr", 0.302, 0.5331, 0.1786], ["O", 0.0071, 0.1198, 0.1437], ["O", 0.1002, 0.8454, 0.002], ["Sr", 0.9639, 0.2199, 0.9748], ["O", 0.7881, 0.1149, 0.6537], ["O", 0.0043, 0.2448, 0.3859], ["O", 0.0576, 0.1159, 0.8323], ["O", 0.57, 0.782, 0.9591], ["Sr", 0.7519, 0.8846, 0.3325], ["O", 0.1107, 0.7203, 0.4977], ["O", 0.6644, 0.1991, 0.4007], ["Ca", 0.1308, 0.9462, 0.8544], ["O", 0.7363, 0.2919, 0.1407], ["O", 0.5674, 0.0623, 0.8974], ["Ca", 0.2566, 0.7357, 0.3761], ["O", 0.1031, 0.3422, 0.5857], ["Sr", 0.6787, 0.7379, 0.1171], ["O", 0.7064, 0.5514, 0.162], ["Sr", 0.2352, 0.7713, 0.1237], ["O", 0.4753, 0.1, 0.6234], ["Sr", 0.8102, 0.8557, 0.6085], ["Sr", 0.579, 0.4002, 0.1508], ["O", 0.1121, 0.5833, 0.7177]]}, "run_times": ["r²SCAN and HSE06 on the channel's crystal in our DFT code (4 atoms): 11 s on 16 vCPUs (Intel Xeon).", "melt, quench and vibrations of the glass with PET-MAD, 6 runs (104 atoms): 2,603 to 2,677 s each on 4 vCPUs (AMD EPYC).", "r²SCAN relaxation of the glass in our DFT code, 6 runs (104 atoms): 153 to 1,244 s each on 16 vCPUs (AMD EPYC, Intel Xeon).", "levels of the glass in our DFT code, once with HSE06 and twice with dielectric-dependent PBE0, 6 runs (104 atoms): 295 to 1,127 s each on 16 vCPUs (AMD EPYC, Intel Xeon).", "melt and quench of the insulator on the channel with PET-MAD, 10 runs (287 atoms): 1,364 to 3,311 s each on 16 vCPUs (AMD EPYC).", "r²SCAN relaxation of the stack in our DFT code, 10 runs (377 atoms): 478 to 1,811 s each on 16 vCPUs (AMD EPYC, Intel Xeon)."]}